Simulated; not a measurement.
{"formula": "Ba2PtAu6Zn", "space_group": "C2/m", "property": "Bader charges", "method": {"name": "r²SCAN, with Bader's analysis of the density", "program": "our DFT code", "known_error": "In our tests on over 100 crystals, our DFT code's and VASP's mean charges of an element differed by 0.01 e in the median, and by about 0.3 e at most, in perchlorates, where our DFT code's match a calculation with all the electrons."}, "notes": ["Sites are numbered by element in the order of the structure's list, and are given only where an element's atoms differ by 0.05 e or more.", "A Bader charge is not an oxidation state: in a salt it's usually smaller, and in an alloy it also counts how the atoms share the space.", "Our own script averages the atoms' charges, and gives any maximum of the density on a bond between two like atoms of a non-metal or metalloid to those atoms.", "Electrons between the atoms, as in an electride, count as an atom's unless the density has a maximum there.", "The values leave out spin–orbit coupling."], "values": {"mean_charges_e": {"Ba": 1.43, "Pt": -0.49, "Au": -0.48, "Zn": 0.49}, "charges_of_unlike_sites_e": {"Au1": -0.43, "Au2": -0.5}, "mean_basin_volumes_Å3": {"Ba": 26.9, "Pt": 24.1, "Au": 25.2, "Zn": 14.2}}, "structure": {"cell": {"a": 13.024, "b": 5.623, "c": 9.016, "beta": 132.53}, "sites": [["Ba", "4i", 0.2698, 0, 0.8207], ["Pt", "2a", 0, 0, 0], ["Au", "4i", 0.2517, 0, 0.3788], ["Au", "8j", 0.0184, 0.2453, 0.2806], ["Zn", "2d", 0, 0.5, 0.5]], "relaxed_in": "r²SCAN", "starting_structure": "a calculated one from the Alexandria database"}, "ground_state": {"method": "r²SCAN", "program": "our DFT code", "energy_above_hull_meV_per_atom": 97, "magnetic_order": "none"}, "run_times": {"this_property": ["Our DFT code, r²SCAN single point with Bader charges (10 atoms, 360 k-points): 25 s on 16 vCPUs (Intel Xeon)."]}}